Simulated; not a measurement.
{"formula": "Ca2AlTaO6", "space_group": "P2_1/c", "property": "orbital make-up of the electronic states", "method": {"name": "r²SCAN, with Löwdin's projections of the states", "program": "our DFT code", "known_error": "In our tests on 61 crystals, our DFT code and VASP agreed within 0.05 eV on a centre and 1 point on a share nine times in ten, but another choice of orbitals often changes a share by 10 to 60% of itself, and typically moves a centre by 0.1 eV, or by 0.3 for an early metal's d and 0.7 for a metal's p."}, "notes": ["Our DFT code projects the states on free atoms' orbitals, made orthogonal by Löwdin's method, and our own script averages over energy, so counts and shares are approximate.", "A shell's centre is the mean energy of the middle 80% of its filled states, over all its element's atoms, and its marks are the means around their 10% and 90% points. Its count includes its share of the bonds, so a formally empty shell has one too.", "What a shell has below the lowest energy that is counted, as in the 2s bands of N, O and F, is left out, so its count can be short.", "Energies are from the valence-band top, and states are counted down to −12 eV. A shell may have gaps between its marks, so its centre is a mean and needn't be a level. Weight in a distant band can pull a mark far out, and the centre too.", "The shares of the highest filled and the lowest empty state are means over any states that are degenerate with them. Those within 0.3 eV can differ, since a flatter band nearby can outweigh that state.", "The rest of the states lies in shells that aren't named, such as most elements' outer s, or in no orbital, as between the atoms. Most metals' empty p shells aren't projected on, so their neighbours' counts and shares take in part of that weight.", "The empty d shell of Ca is projected on for the shares, and not for the counts.", "The d shell of Ca is wide enough to take in part of the neighbours' states, so its weight in the filled states can be too high.", "These states are calculated without spin–orbit coupling, which would split Ta 5d.", "The remaining notes are on the crystal's structure and ground state.", "In a wide-gap oxide of Ti, V, Nb, Ta, Mo or W, the gap in r²SCAN is typically 0 to 15% below the measured edge of absorption, by our tests."], "values": {"filled_shells": {"Al 3p": {"electrons_per_atom": 0.7, "centre_eV": -3.76, "lower_mark_eV": -4.7, "upper_mark_eV": -1.7}, "Ta 5d": {"electrons_per_atom": 2.4, "centre_eV": -3.5, "lower_mark_eV": -4.8, "upper_mark_eV": -1.9}, "O 2p": {"electrons_per_atom": 5.1, "centre_eV": -1.99, "lower_mark_eV": -4.4, "upper_mark_eV": -0.3}}, "shares_within_0.3_eV_of_the_valence_band_top_percent": {"O 2p": 95, "Ca 3d": 3, "the rest": 2}, "shares_within_0.3_eV_of_the_conduction_band_bottom_percent": {"Ta 5d": 66, "O 2p": 19, "Ca 3d": 9, "Al 3p": 1, "the rest": 5}, "shares_of_the_highest_filled_state_percent": {"O 2p": 95, "Ca 3d": 3, "Ta 5d": 1, "the rest": 2}, "shares_of_the_lowest_empty_state_percent": {"Ta 5d": 65, "O 2p": 19, "Ca 3d": 10, "the rest": 7}}, "structure": {"cell": {"a": 5.362, "b": 5.424, "c": 9.298, "beta": 125.08}, "sites": [["Ca", "4e", 0.2416, 0.0359, 0.749], ["Al", "2a", 0, 0, 0], ["Ta", "2d", 0.5, 0, 0.5], ["O", "4e", 0.1707, 0.2174, 0.4628], ["O", "4e", 0.2449, 0.7091, 0.4622], ["O", "4e", 0.317, 0.0162, 0.2451]], "relaxed_in": "r²SCAN", "starting_structure": "a calculated one from the Open Quantum Materials Database"}, "ground_state": {"method": "r²SCAN", "program": "our DFT code", "energy_above_hull_meV_per_atom": 0, "magnetic_order": "none"}, "run_times": {"this_property": ["Our DFT code, r²SCAN single point with density of states, 2 runs (20 atoms, 100 k-points, 880-point k-mesh for the density of states): 21 to 24 s each on 16 vCPUs (AMD EPYC).", "Of these, the runs added for the analysis of the shells used 6.4 vCPU-minutes.", "Of these, the runs added for the analysis of the band edges used 5.6 vCPU-minutes."]}}